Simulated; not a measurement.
{"formula": "Tl3NbSe4", "space_group": "I-43m", "property": "second-order optical susceptibility", "method": {"name": "r²SCAN perturbation theory to third order, for the electrons at low frequency with the ions held, on the structure from r²SCAN+rVV10", "program": "The DFT code, with our own scripts for the figures over directions", "known_error": "In our tests on 17 crystals with gaps over 1.5 eV in r²SCAN, a main entry was typically 15% from the one measured with infrared light and at worst 3 times it, in NaNO₂, and small entries were far rougher."}, "notes": ["The response has local fields but no excitons, and keeps r²SCAN's own gap, which is about 2.2 eV on its k-mesh, though a mesh can miss the band edges.", "d is half of χ⁽²⁾, in Voigt's notation with x, y and z along a, b and c. Symmetry, and Kleinman's at low frequency, gives the entries that aren't listed, and all change sign in the inverted crystal.", "A powder's d is Kurtz and Perry's root mean square over orientations, which ignores phase matching. The largest d is a size, without its sign.", "A direction in square brackets is a lattice vector's.", "The tests that give the known error had no compound of Tl.", "The values leave out spin–orbit coupling.", "The remaining notes are on the crystal's structure and ground state.", "The gap in r²SCAN+rVV10 is typically 20 to 30% too narrow, by our tests.", "With spin–orbit coupling a gap in r²SCAN+rVV10 is usually too narrow, so it needn't be nearer the real one than the gap without."], "values": {"powder_d_pm_per_V": 15.5, "largest_d_with_pump_and_harmonic_polarised_alike_pm_per_V": 21.2, "light_polarised_for_that_d": "along [111]", "d_pm_per_V": {"d14": 18.3}, "refractive_index": 2.769, "miller_ratio_pm_per_V": 0.052}, "structure": {"cell": {"a": 7.858}, "sites": [["Tl", "6b", 0, 0.5, 0.5], ["Nb", "2a", 0, 0, 0], ["Se", "8c", 0.1768, 0.1768, 0.1768]], "relaxed_in": "r²SCAN+rVV10", "starting_structure": "a calculated one from the Materials Project"}, "ground_state": {"method": "r²SCAN+rVV10", "program": "dft", "energy_above_hull_meV_per_atom": 0, "magnetic_order": "none"}, "notes_on_the_results": {"notes": ["Miller's ratio is the powder's d over the cube of the mean linear susceptibility. The run bounds its own numerical error at 0.04 pm/V in an entry of d."]}, "run_times": {"this_property": ["r²SCAN DFPT Raman tensors and χ⁽²⁾ with their ground state (8 atoms, 4×4×4 k-mesh, 6×6×6 k-mesh for the density and further k-points of its own for the field's response): 34 s on 16 vCPUs (AMD EPYC)."]}}